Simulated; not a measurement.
{"step": "Al(C2H5)3* → Al(C2H5)2* + C2H5*", "covered_by": "Br*, 8 in the cell, or 6.9 a nm²", "face": "Al₃Sc(111)", "about": "Part of a network of reactions for the thermal atomic layer deposition of Al3Sc on itself. The slab was cut from the crystal at rev-vdW-DF2's lattice (a = 4.094 Å), and is 7.3 Å thick, with its lowest 50% of atoms held and Al and Sc outermost. In rev-vdW-DF2 it had the lowest surface energy of 9 endings of 5 low-index faces that aren't polar, each in its smallest cell, at chemical potentials midway between those of the film's equilibria with its two neighbouring solids. In rev-vdW-DF2's tests of this slab with Cl, CO and an adatom, a finer k-mesh than the energies' moved an energy of adsorption by up to 0.03 eV (2.3%), a wider cell (where the site was the same) by 0.04 eV (2.8%), and more held layers by 0.11 eV (7.6%), where the percentages are of those energies' mean size.", "method": "Plane-wave PAW DFT in our DFT code. rev-vdW-DF2 made the structures and vibrations, from starts that learned potentials proposed, and r²SCAN+rVV10, optB88-vdW and RPBE are single points on those structures. optB88-vdW is close kin to rev-vdW-DF2, so their agreement shows little. RPBE has no dispersion, so it binds large fragments too weakly, to the slab and to each other. A star marks what is adsorbed. Energies are electronic, with no zero-point energy unless they say so. PET-MAD ran with D3 dispersion. The slab is Al48Sc16, with its lowest 32 atoms held, in a cell of 1.16 nm² by 27.5 Å, with a dipole correction. Its k-mesh is 2×2 shifted for structures and 3×3 shifted for energies, which are extrapolated from a Gaussian smearing of 0.2 eV. Each energy had a search for lower electronic states. rev-vdW-DF2's also tested for a magnet, and the other methods have spin only where it found one. In a bond or a structure the slab's atoms are marked (s) and the layer's (l), and z is from the slab's highest atom under the layer alone. Atoms count as bonded within 1.22 times the sum of their covalent radii plus 0.1 Å, and hollows of different stacking aren't told apart. Wavenumbers are with the slab held still, so by the reduced mass the stretch of a bond to one of its atoms is too low, by up to about half where that atom is much the lighter. The layer is held still too, so the stretch of a heavy atom's bond to one of its light atoms can be several times too low. The layer's copies are spectators, and whatever the equation names is added to them. Every structure has that same count, which stay whole on the slab but are arranged anew, and its energy is taken against the layer alone, as its own search arranged it, which needn't be the lowest way. What is added can squeeze the spectators into the rest of a small cell, which can cost more than on a wide face at this coverage. Only a metal atom that is added, bare or in a complex, may bond to spectators, and not if one of its ligands is their like. Any other bond to one counts as another species, and so as another step. Whether such a layer would form, or last at a process's temperature, isn't tested here. Each reactant and product is at its lowest found, in a cell of its own with the whole layer. But Al(C2H5)3* was sought by landing the free molecule, so a lower form may lie behind a barrier. A path may pass through such a form, and the values still count from the given one.", "the_layer_alone_in_rev-vdW-DF2": {"copies_by_their_bonds": {"Br to 1 Al and 1 Sc": 4, "Br to 2 Al and 1 Sc": 4}}, "search": "The learned potential PET-MAD began 18 scans and 40 guesses with the bonds half made, tried tops in 112 further arrangements of the spectators, and refined the lowest. DFT tried 2 of its lowest paths, and a lower one may exist. Moves between sites, of the spectators too, are taken to be faster than the step.", "known_errors": ["Against 15 barriers of small molecules on Ru, Rh, Ir and NiAl, derived from measurements (three are those of functionals that match molecular beams, one of them RPBE), the mean absolute error was 0.41 eV (46% of the mean size) in rev-vdW-DF2, 0.50 (55%) in r²SCAN+rVV10, 0.35 (39%) in optB88-vdW and 0.16 (18%) in RPBE. On average rev-vdW-DF2 put the 7 from the gas 0.56 eV (77%) too low, the 5 splittings on the surface 0.29 eV (31%) too low and the 3 recombinations 0.28 eV (22%) too high. In rev-vdW-DF2, 29 differences between them of over 0.2 eV (0.87 on average) were 58% off, and 86% had the right sign. So rev-vdW-DF2 missed our pass mark (0.2 eV and 25%, with differences under 50% off and 85% right in sign). RPBE met it. Trends between faces are barely tested. No measured case had a halogen, a precursor or a large ligand, or was on Mo or a silicide.", "In all 26 whole reactions that were checked against tabulated enthalpies (of metal halides, carbonyls and RuO₄), all four methods put the way from the gaseous precursor to the film too far uphill, by a mean 1.6 to 1.9 eV a molecule (47% to 57% of the mean size). Their spread doesn't show this error, and how it's shared among the steps is unknown.", "That check is of clean faces. Among spectators only two values were checked, water's binding among O on Ru and CO's barrier to burning among O on Rh (with 0.44 of a layer, against the measured 0.5), and the mean absolute error was 0.18 eV (20% of the mean size) in rev-vdW-DF2, 0.33 (37%) in r²SCAN+rVV10, 0.18 (21%) in optB88-vdW and 0.27 (30%) in RPBE. These are too few for a pass.", "A lower arrangement may exist. A fragment that is no step's reactant has seldom had such a start.", "Of 161 random states and tops on covered faces, a search twice as long from another seed found one lower by over 0.1 eV for 29 (18%), by 1.12 eV at most, and only a higher one for 25. It found one for 1 of the 2 that had none.", "In 14 random cases with no spin in the narrower cells, VASP's r²SCAN+rVV10 gave the saddles' heights over their two ends within 0.008 eV of this program's on average (1.0% of their mean size), and 0.04 eV at worst."], "outcome": "The top is a saddle that was converged on DFT's forces, with a negative curvature along its mode. DFT relaxations from its two sides gave the structures before and after it. Those could stop at 0.05 eV/Å, so either may be a shelf and no true minimum.", "top_above_the_reactants_eV": {"covered": {"rev-vdW-DF2": 1.11, "r²SCAN+rVV10": 0.98, "optB88-vdW": 1.07, "RPBE": 1.13, "range": "0.15 eV, 14% of their mean size (0.13 eV without RPBE)"}, "clean": {"rev-vdW-DF2": 0.18, "r²SCAN+rVV10": 0.13, "optB88-vdW": 0.21, "RPBE": 0.24}}, "top_above_the_free_molecule_eV": {"covered": {"rev-vdW-DF2": 0.51, "r²SCAN+rVV10": 0.34, "optB88-vdW": 0.25, "RPBE": 1.49, "range": "1.24 eV, 192% of their mean size (0.26 eV without RPBE)", "signs": "agree"}, "clean": {"rev-vdW-DF2": -1.25, "r²SCAN+rVV10": -1.34, "optB88-vdW": -1.27, "RPBE": 0.19}}, "rise_of_the_top_from_the_clean_face_eV": {"rev-vdW-DF2": 1.75, "r²SCAN+rVV10": 1.68, "optB88-vdW": 1.52, "RPBE": 1.31, "range": "0.44 eV, 28% of their mean size (0.23 eV without RPBE)", "signs": "agree"}, "rates": {"about": "By transition-state theory, at kT/h over the highest in free energy of the top and the two sides, with no tunnelling, diffusion or count of equivalent paths. Where two fragments meet, a constant is per site, and is to be multiplied by both coverages. The adsorbate's atoms vibrate harmonically on a rigid slab, with imaginary modes and those under 50 cm⁻¹ raised to that, which understates the entropy of what is loosely bound. They leave out the layer's own vibrations and the entropy of its arrangements. The products apart have no energy here, so no rise to them is counted.", "°C": [200, 300, 400], "forward": {"rev-vdW-DF2_zero_point_change_to_the_top_eV": -0.03, "rev-vdW-DF2_prefactor_over_the_top_at_300_°C_per_s": "1.4e+12", "log10_rate_constant_per_s": {"rev-vdW-DF2": [0.5, 2.6, 4.1], "r²SCAN+rVV10": [2.0, 3.8, 5.1], "optB88-vdW": [1.0, 3.0, 4.4], "RPBE": [0.4, 2.5, 3.9], "range": [1.6, 1.3, 1.2], "range_without_RPBE": [1.5, 1.2, 1.0]}}, "from_the_gas": {"about": "Of an ideal gas that is trapped at every collision, and then either leaves or takes this step, on 15 sites a nm². It assumes a free way to where the path begins, which may be a ready hole in the layer, so the real chance may be orders of magnitude lower.", "collisions_per_site_and_s_at_10_Pa": [7600.0, 6900.0, 6300.0], "log10_chance_per_collision_if_the_way_in_is_free": {"rev-vdW-DF2": [-11.5, -10.3, -9.5], "r²SCAN+rVV10": [-9.7, -8.8, -8.2], "optB88-vdW": [-8.7, -8.1, -7.6], "RPBE": [-22.0, -19.0, -16.9], "range": [13.3, 10.9, 9.3], "range_without_RPBE": [2.8, 2.2, 1.9]}}}, "in_rev-vdW-DF2": {"apart": {"Al(C2H5)3*": "it lies clear of the slab"}, "along_the_path": {"before": {"eV_against_the_top_on_the_structures_mesh": -1.12, "parting_Al1–C2_Å": 1.99, "bonded": "it lies clear of the slab; Al to a spectator's Br"}, "top": {"eV_against_the_top_on_the_structures_mesh": 0.0, "parting_Al1–C2_Å": 2.65, "bonded": "it lies clear of the slab; Al to a spectator's Br (×2)"}, "after": {"eV_against_the_top_on_the_structures_mesh": -0.02, "parting_Al1–C2_Å": 3.5, "bonded": "it lies clear of the slab; Al to a spectator's Br (×2)"}}, "at_the_top": {"bonds_to_the_slab_Å": "none, and the nearest contact is 3.88 Å", "own_bonds_Å": {"C2–C5": 1.48, "Al1–C9": 1.99, "C9–C12": 1.53, "Al1–C16": 1.99, "C16–C19": 1.54}, "bader_charge_e": 0.77, "bader_charges_e": {"Al1": 2.17, "C2": -0.17, "C5": 0.03, "C9": -0.64, "C12": 0.04, "C16": -0.64, "C19": 0.04}, "work_function_eV": {"the_layer_alone": 4.78, "with_it": 4.3}, "moment_of_the_cell_μB": 0.97, "wavenumbers_cm-1": "80i 53 54 68 70 90 97 115 123 137 143 151 159 184 196 227 244 252 322 409 498 568 615 629 724 796 899 914 937 943 967 985 991 1051 1162 1168 1173 1212 1222 1337 1361 1361 1394 1398 1413 1414 1431 1442 1444 1449 1453 2864 2906 2910 2922 2923 2946 2950 2969 2970 2972 2993 3010 3018 3024 3120", "to_the_nearest_spectators_Å": ["Al1–Br(l) 2.47", "Al1–Br(l) 2.74", "H21–Br(l) 2.99"], "structure_Å": "Al1 0.00 0.00 4.49; C2 1.14 -1.99 5.81; H3 0.55 -2.75 5.28; H4 0.69 -1.62 6.74; C5 2.61 -2.02 5.67; H6 3.09 -1.12 6.09; H7 2.93 -2.13 4.62; H8 3.03 -2.89 6.22; C9 1.38 1.16 5.35; H10 1.49 0.76 6.37; H11 2.34 0.96 4.85; C12 1.13 2.67 5.42; H13 0.16 2.90 5.88; H14 1.90 3.18 6.01; H15 1.12 3.13 4.42; C16 -1.75 -0.60 5.21; H17 -2.50 0.13 4.86; H18 -1.70 -0.47 6.31; C19 -2.23 -2.02 4.88; H20 -3.28 -2.19 5.19; H21 -2.18 -2.24 3.80; H22 -1.63 -2.79 5.39; Br(l) 0.75 -1.40 2.61; Br(l) -0.95 1.90 2.77; Br(l) -3.68 -0.29 2.10"}}, "notes": ["Al(C2H5)3* is bound differently on the clean face (Al to 2 Al and 1 Sc; C to 1 Sc; H to 1 Sc), so the two faces' values are of unlike states.", "The two faces' tops are bound in unlike ways, so their difference includes a change of path.", "In RPBE the reactant lies above the free molecule at this structure, so barriers and rates from that state mean little there."], "run_times": ["a search for a fragment's layers with the learned potential PET-MAD (80 atoms): 1,519 s on 16 vCPUs (AMD EPYC).", "anneals by molecular dynamics, and relaxations with a learned potential, and not DFT (72 atoms): 101 s on one shared H100.", "relaxations with a learned potential, and not DFT (72 atoms): 2 s on one shared H100.", "rev-vdW-DF2 relaxation of a slab in our DFT code, 5 runs (72 atoms): 38 to 76 s each on 16 vCPUs (AMD EPYC, Intel Xeon).", "rev-vdW-DF2 single point on a slab in our DFT code, with a search for lower electronic states, 5 runs (72 to 94 atoms): 35 to 630 s each on 16 vCPUs (AMD EPYC, Intel Xeon).", "a search for a fragment's poses with the learned potential PET-MAD (86 atoms): 1,544 s on 16 vCPUs (AMD EPYC).", "a search for a step's saddles with the learned potential PET-MAD, 2 runs (86 to 94 atoms): 1,834 to 2,785 s each on 16 vCPUs (AMD EPYC).", "a search for a fragment's poses among spectators with the learned potential PET-MAD (94 atoms): 512 s on 16 vCPUs (AMD EPYC).", "rev-vdW-DF2 search for a saddle and its ends in our DFT code, with the learned potential PET-MAD choosing the steps, 2 runs (94 atoms): 2,021 to 3,582 s each on 16 vCPUs (AMD EPYC, Intel Xeon).", "r²SCAN+rVV10 single point on a slab in our DFT code, with a search for lower electronic states, 3 runs (72 to 94 atoms): 145 to 740 s each on 16 vCPUs (AMD EPYC, Intel Xeon).", "optB88-vdW single point on a slab in our DFT code, with a search for lower electronic states, 3 runs (72 to 94 atoms): 36 to 705 s each on 16 vCPUs (AMD EPYC, Intel Xeon).", "RPBE single point on a slab in our DFT code, with a search for lower electronic states, 3 runs (72 to 94 atoms): 30 to 173 s each on 16 vCPUs (AMD EPYC, Intel Xeon).", "rev-vdW-DF2 force constants of an adsorbate by finite differences in our DFT code, 8 runs (94 atoms): 473 to 1,501 s each on 16 vCPUs (AMD EPYC, Intel Xeon)."]}